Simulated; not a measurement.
{"material": "amorphous SiO₂/largely crystalline HfO₂ with an oxide layer of 75% P and 25% Nb", "family": "dipole layers between amorphous silica and largely crystalline hafnia", "design": {"dopant": "Nb", "codopant": "P", "share": 75}, "added_cations_1e14_per_cm2": {"Nb": 1.81, "P": 5.44}, "method": "Learned potentials made this structure. NEP89 quenched the two films, and PET-MAD relaxed them, and then, with every mass set to 25 u, melted the middle of the stack at 5000 K, held it at 3200 K for 4.5 ps, cooled it to 1400 K in 9 ps and then to 100 K, and relaxed it. r²SCAN at 500 eV (PAW, Γ point, dipole correction) then relaxed it for up to 12 steps, towards 0.12 eV/Å. Atoms tagged 0 stayed where the potentials put them, and those tagged 2 moved as one body. The undoped stacks' and crystalline oxides' values were calculated beforehand in the DFT code, with the same PAW files. A threshold shift is the vacuum step of a blank, which is the same stack with a layer of HfO₂, less this stack's. Each film's order is measured by the strongest Bragg peak of its outermost 12 cations, which is 1 in a perfect crystal. With only that many atoms, even a glass has a sizeable peak by chance. They are mostly atoms that are held during the melt, so either film can be less ordered nearer the layer. A cell counts only if a chain of bonds to oxygen joins the silica to the hafnia. By our own rule, a bond is within 1.25 times the sum of two covalent radii, or 3.1 Å for Ag, Cd, Hg, Tl, Pb, Bi and Po. This test wasn't applied to the blank's cells, or to those of the check against measurements. In trials with P alone, no chain of bonds joined the silica to the hafnia in 3 of 16 cells. The shift of such a cell is that of two separate faces with the oxide between them, and not of a bonded gate stack.", "check_against_measurements": "This method missed its check: for six elements, differences between mean shifts were 0.32 V off, where 0.25 was allowed and predicting no change gives 0.44. That supports a large change's direction, and not its size. The other quantities are unchecked. No measured shift was compared for Nb. No measured shift was compared for P.", "limits": "There is no silicon channel, gate metal or fixed charge, and the layer was put at the interface by hand. The potentials have no explicit long-range electrostatics. PET-MAD's energies favour large dipoles more than r²SCAN's do, so it probably exaggerates differences between layers. The slab's free faces can set its gap. The melt's height is fixed by an assumed volume for each oxide, which the added thickness mostly repeats.", "zero_of_the_shifts": "The blank only adds HfO₂ to HfO₂, which should shift nothing, yet its vacuum step lies 0.26 ± 0.05 V from that of the stack with no layer, for an unknown cause. So the zero of these shifts is unsure by about that much, and those from the blank were mostly more negative than the measured ones.", "threshold_shift_of_all_cells_V": {"mean": -0.595, "standard_error": 0.086, "cells": 114, "mean_from_the_stack_with_no_layer": -0.318}, "r2SCAN": {"vacuum_step_hafnia_less_silica_eV": -1.584, "slab_gap_eV": 3.104, "highest_filled_state_shares": {"Si": 0.0, "O": 0.94, "Hf": 0.01, "Nb": 0.0, "P": 0.04}, "lowest_empty_state_shares": {"Si": 0.0, "O": 0.32, "Hf": 0.04, "Nb": 0.64, "P": 0.01}, "threshold_shift_V": 0.188, "largest_force_left_eV_per_angstrom": 0.081, "dopants": {"Nb": {"effective_coordination_number": 3.99, "oxygen_bond_angstrom": 1.894, "share_of_its_oxygens_on_Si": 0.0, "share_of_its_oxygens_on_Hf": 0.38}, "P": {"effective_coordination_number": 3.9, "oxygen_bond_angstrom": 1.537, "share_of_its_oxygens_on_Si": 0.1, "share_of_its_oxygens_on_Hf": 0.52}}, "strongest_Bragg_peak_of_the_outermost": {"Hf": 1.0, "Si": 0.6}, "fewest_bonds_to_cut_to_part_the_films": 2, "Si_O_Si_bridges": 47, "oxygens_on_one_Si": 2, "O_O_bonds": 0}, "structure_from_the_learned_potentials": {"cell_angstrom": [10.5, 10.5, 30.0], "elements": "Si O O Si O O O O O O O O O O Si O O O O Si O Si O Si O O O Si O O Si O Si Si O O O O O Si O O Si Si Si Si Si O O O O O O Si Si O O O Si Si Si Si O O O O O O Si Si O O O O Hf O O Hf Hf O O Hf O O O O O Hf Hf O O Hf Hf O O Hf O O O O O Hf O O O Hf Hf Hf O O Hf O O O Hf O O O O O O O O Hf O Hf Hf Hf Hf O O O O O O O O Hf Hf Hf Hf O O O O Nb O Nb P O O O O P O O O P O O O O O O O P P O O P O O", "tags": "1001111100110100100000001010110110011001000101000001100100111100111110012212212222211111122211212111212122211212122211221122112121112212122211111111111111111111111111111111", "positions_angstrom": [[5.308, 5.238, 9.851], [6.033, 1.217, 6.251], [3.886, 8.082, 8.567], [3.014, 5.023, 11.69], [1.271, 1.137, 11.895], [9.912, 6.921, 11.328], [10.301, 0.213, 9.833], [6.209, 3.92, 10.14], [4.447, 2.524, 7.978], [1.002, 2.716, 5.214], [2.741, 3.418, 12.071], [7.693, 2.01, 11.104], [8.086, 0.843, 7.937], [1.411, 7.787, 9.636], [3.244, 1.565, 8.508], [6.092, 9.52, 7.783], [1.824, 6.195, 11.636], [9.304, 9.105, 7.986], [6.905, 5.936, 5.98], [1.547, 9.244, 5.818], [5.449, 5.414, 8.23], [9.769, 4.477, 8.447], [0.288, 3.91, 7.347], [2.596, 6.413, 5.941], [6.477, 0.009, 12.336], [10.462, 9.365, 5.539], [7.863, 10.025, 10.149], [6.982, 0.121, 6.954], [6.164, 6.644, 13.763], [3.741, 4.978, 10.22], [2.14, 1.703, 5.829], [8.36, 4.617, 11.312], [5.179, 6.879, 12.431], [4.805, 9.402, 8.754], [7.857, 9.764, 5.885], [8.687, 3.364, 9.041], [4.035, 5.763, 12.714], [8.753, 5.523, 7.757], [1.642, 5.239, 5.343], [2.722, 1.809, 11.589], [5.622, 3.816, 6.079], [9.032, 7.354, 5.922], [8.516, 5.862, 6.193], [7.808, 0.436, 11.505], [4.952, 2.414, 6.427], [0.184, 0.001, 11.46], [9.152, 8.893, 6.351], [4.192, 6.049, 5.922], [2.104, 0.169, 5.277], [2.278, 7.878, 5.236], [9.487, 4.816, 5.332], [2.846, 1.94, 9.989], [0.858, 9.019, 11.761], [5.515, 5.344, 6.594], [2.284, 7.912, 8.319], [5.15, 9.646, 10.288], [2.138, 6.531, 7.496], [2.01, 1.713, 7.465], [8.94, 10.342, 8.974], [0.93, 7.508, 11.14], [9.809, 5.305, 11.319], [7.735, 3.437, 10.362], [3.814, 0.082, 8.345], [1.738, 9.137, 7.422], [0.01, 4.912, 9.864], [9.252, 0.202, 12.22], [5.758, 6.455, 10.927], [3.888, 0.702, 12.086], [5.005, 9.982, 11.854], [0.465, 4.179, 5.757], [3.65, 2.209, 5.48], [4.732, 8.469, 12.488], [7.356, 10.108, 24.719], [2.108, 3.096, 24.736], [10.128, 10.022, 19.271], [2.108, 10.101, 24.724], [4.552, 6.594, 24.785], [2.268, 8.365, 20.653], [5.981, 3.097, 23.245], [9.796, 3.1, 24.782], [7.356, 3.104, 24.713], [0.736, 10.102, 23.253], [9.797, 6.604, 24.776], [3.27, 6.05, 17.588], [8.092, 5.783, 18.844], [0.91, 8.344, 19.196], [3.449, 2.984, 20.864], [7.398, 5.043, 20.667], [10.207, 3.003, 19.339], [2.108, 6.604, 24.735], [4.552, 3.091, 24.78], [0.738, 3.103, 23.262], [2.296, 4.549, 20.657], [5.892, 3.344, 17.398], [10.121, 4.851, 22.967], [7.298, 7.196, 17.607], [2.144, 8.349, 22.773], [6.246, 1.194, 19.148], [3.567, 9.992, 20.878], [6.354, 3.208, 21.118], [7.393, 8.351, 22.768], [10.186, 6.625, 19.456], [10.119, 8.353, 22.961], [6.286, 6.671, 21.142], [2.147, 4.854, 22.78], [8.651, 8.352, 24.35], [3.4, 1.344, 24.358], [5.028, 10.02, 19.433], [6.455, 8.624, 18.923], [7.394, 4.859, 22.764], [2.462, 1.292, 20.645], [4.551, 10.094, 24.783], [0.668, 4.794, 19.387], [9.797, 10.102, 24.776], [8.647, 1.352, 24.347], [7.391, 1.352, 22.761], [3.825, 8.196, 18.97], [8.727, 10.172, 20.746], [10.12, 1.355, 22.963], [4.864, 1.345, 22.961], [3.556, 0.837, 18.76], [8.879, 6.606, 21.037], [4.87, 4.848, 22.97], [3.4, 8.344, 24.358], [6.306, 0.536, 16.603], [7.612, 8.346, 20.67], [8.648, 4.851, 24.35], [2.407, 1.688, 17.331], [5.982, 10.097, 23.25], [0.928, 2.934, 21.104], [10.368, 4.809, 12.816], [1.005, 10.073, 21.028], [2.144, 1.356, 22.773], [4.868, 8.345, 22.967], [5.504, 6.159, 18.514], [7.358, 6.603, 24.729], [2.983, 3.573, 18.321], [0.738, 6.602, 23.258], [5.987, 6.598, 23.255], [3.403, 4.845, 24.363], [7.54, 1.519, 20.664], [0.633, 2.431, 16.492], [6.208, 10.064, 21.117], [1.119, 6.643, 21.12], [3.58, 2.728, 16.022], [7.087, 1.804, 17.425], [5.791, 7.62, 16.125], [4.205, 4.154, 16.976], [10.125, 7.26, 16.122], [10.486, 6.416, 17.309], [8.747, 3.318, 20.599], [8.58, 2.085, 16.065], [1.966, 10.431, 16.451], [5.989, 6.332, 15.308], [7.226, 5.725, 15.971], [0.07, 0.023, 14.729], [10.126, 6.395, 14.76], [4.068, 6.653, 18.728], [10.147, 10.136, 17.245], [8.754, 1.432, 18.839], [9.757, 3.954, 15.019], [9.418, 3.81, 17.574], [8.919, 8.277, 18.996], [4.816, 5.332, 15.465], [1.009, 1.368, 19.051], [0.543, 9.977, 15.993], [0.253, 4.99, 14.312], [0.721, 8.338, 15.862], [8.753, 7.879, 16.25], [9.755, 3.038, 16.306], [1.656, 4.824, 14.656], [3.504, 6.163, 20.114]]}, "structure_after_r2SCAN": {"cell_angstrom": [10.5, 10.5, 30.0], "elements": "Si O O Si O O O O O O O O O O Si O O O O Si O Si O Si O O O Si O O Si O Si Si O O O O O Si O O Si Si Si Si Si O O O O O O Si Si O O O Si Si Si Si O O O O O O Si Si O O O O Hf O O Hf Hf O O Hf O O O O O Hf Hf O O Hf Hf O O Hf O O O O O Hf O O O Hf Hf Hf O O Hf O O O Hf O O O O O O O O Hf O Hf Hf Hf Hf O O O O O O O O Hf Hf Hf Hf O O O O Nb O Nb P O O O O P O O O P O O O O O O O P P O O P O O", "tags": "1001111100110100100000001010110110011001000101000001100100111100111110012212212222211111122211212111212122211212122211221122112121112212122211111111111111111111111111111111", "positions_angstrom": [[5.309, 5.24, 9.819], [6.033, 1.217, 6.251], [3.886, 8.082, 8.567], [3.067, 5.038, 11.669], [1.278, 1.178, 11.869], [9.976, 6.888, 11.375], [10.301, 0.223, 9.84], [6.229, 3.951, 10.168], [4.447, 2.524, 7.978], [1.002, 2.716, 5.214], [2.81, 3.431, 12.058], [7.696, 2.032, 11.114], [8.086, 0.843, 7.937], [1.397, 7.792, 9.627], [3.244, 1.565, 8.508], [6.092, 9.52, 7.783], [1.928, 6.265, 11.639], [9.304, 9.105, 7.986], [6.905, 5.936, 5.98], [1.547, 9.244, 5.818], [5.449, 5.414, 8.23], [9.769, 4.477, 8.447], [0.288, 3.91, 7.347], [2.596, 6.413, 5.941], [6.485, 0.034, 12.334], [10.462, 9.365, 5.539], [7.864, 10.038, 10.145], [6.982, 0.121, 6.954], [6.39, 6.614, 13.436], [3.752, 4.966, 10.188], [2.14, 1.703, 5.829], [8.409, 4.638, 11.311], [5.237, 6.917, 12.279], [4.805, 9.402, 8.754], [7.857, 9.764, 5.885], [8.706, 3.368, 9.064], [4.138, 5.782, 12.638], [8.753, 5.523, 7.757], [1.642, 5.239, 5.343], [2.741, 1.827, 11.581], [5.622, 3.816, 6.079], [9.032, 7.354, 5.922], [8.516, 5.862, 6.193], [7.813, 0.455, 11.494], [4.952, 2.414, 6.427], [0.195, 0.023, 11.471], [9.152, 8.893, 6.351], [4.192, 6.049, 5.922], [2.104, 0.169, 5.277], [2.278, 7.878, 5.236], [9.487, 4.816, 5.332], [2.852, 1.947, 9.984], [0.876, 9.04, 11.745], [5.515, 5.344, 6.594], [2.284, 7.912, 8.319], [5.163, 9.671, 10.28], [2.138, 6.531, 7.496], [2.01, 1.713, 7.465], [8.948, 10.347, 8.973], [0.97, 7.526, 11.147], [9.872, 5.283, 11.24], [7.749, 3.458, 10.38], [3.814, 0.082, 8.345], [1.738, 9.137, 7.422], [0.06, 4.95, 9.795], [9.25, 0.219, 12.209], [5.759, 6.533, 10.767], [3.894, 0.71, 12.078], [5.018, 10.006, 11.842], [0.465, 4.179, 5.757], [3.65, 2.209, 5.48], [4.762, 8.482, 12.454], [7.693, 9.894, 24.227], [2.445, 2.883, 24.244], [10.451, 9.821, 18.823], [2.446, 9.888, 24.232], [4.889, 6.38, 24.293], [2.605, 8.136, 20.159], [6.318, 2.884, 22.753], [10.133, 2.887, 24.29], [7.693, 2.891, 24.22], [1.073, 9.889, 22.76], [10.134, 6.39, 24.284], [3.576, 5.836, 17.128], [8.402, 5.592, 18.386], [1.236, 8.135, 18.724], [3.767, 2.778, 20.374], [7.709, 4.828, 20.184], [10.516, 2.782, 18.846], [2.445, 6.39, 24.243], [4.889, 2.878, 24.288], [1.075, 2.89, 22.769], [2.6, 4.333, 20.151], [6.138, 3.093, 16.889], [10.458, 4.638, 22.475], [7.63, 7.012, 17.178], [2.482, 8.136, 22.28], [6.56, 0.979, 18.673], [3.886, 9.779, 20.386], [6.676, 2.992, 20.618], [7.73, 8.138, 22.275], [10.505, 6.418, 18.994], [10.456, 8.14, 22.469], [6.608, 6.461, 20.657], [2.484, 4.641, 22.287], [8.988, 8.139, 23.857], [3.737, 1.131, 23.866], [5.336, 9.808, 18.944], [6.769, 8.422, 18.462], [7.731, 4.646, 22.271], [2.789, 1.083, 20.167], [4.888, 9.881, 24.291], [0.956, 4.579, 18.878], [10.134, 9.889, 24.283], [8.984, 1.138, 23.854], [7.728, 1.139, 22.269], [4.148, 7.981, 18.472], [9.052, 9.957, 20.29], [10.457, 1.142, 22.47], [5.202, 1.132, 22.469], [3.868, 0.627, 18.252], [9.206, 6.399, 20.568], [5.207, 4.635, 22.478], [3.737, 8.13, 23.866], [6.523, 0.294, 16.126], [7.93, 8.142, 20.201], [8.985, 4.638, 23.858], [2.686, 1.477, 16.869], [6.319, 9.884, 22.758], [1.251, 2.727, 20.604], [10.65, 4.58, 12.523], [1.333, 9.86, 20.549], [2.481, 1.143, 22.281], [5.205, 8.132, 22.475], [5.817, 5.924, 18.078], [7.695, 6.39, 24.237], [3.257, 3.361, 17.862], [1.076, 6.389, 22.766], [6.324, 6.385, 22.763], [3.74, 4.632, 23.871], [7.868, 1.31, 20.178], [0.843, 2.249, 16.169], [6.523, 9.854, 20.627], [1.444, 6.42, 20.628], [3.8, 2.539, 15.527], [7.325, 1.556, 16.936], [6.026, 7.449, 15.808], [4.459, 3.941, 16.493], [10.379, 7.118, 15.665], [10.742, 6.264, 16.842], [9.074, 3.11, 20.112], [8.834, 1.818, 15.604], [2.289, 10.232, 15.948], [6.257, 6.205, 14.944], [7.532, 5.602, 15.524], [0.36, -0.113, 14.294], [10.338, 6.211, 14.346], [4.39, 6.437, 18.258], [10.488, 9.923, 16.792], [9.08, 1.189, 18.383], [9.967, 3.756, 14.662], [9.545, 3.588, 17.158], [9.233, 8.073, 18.532], [5.136, 5.148, 15.064], [1.333, 1.142, 18.592], [0.856, 9.792, 15.526], [0.484, 4.793, 14.016], [0.998, 8.158, 15.341], [9.029, 7.774, 15.796], [9.953, 2.812, 15.917], [1.866, 4.656, 14.445], [3.804, 5.972, 19.643]]}, "notes_on_the_results": {"note": "This is one small cell. Its step scatters from cell to cell by 0.6 to 1.2 V, depending on the layer, so only the mean of many is a prediction. A state's shares are as the DFT code divides it among the atoms, and another division would give other shares. In 30 of the 114 cells in the mean, cutting 3 bonds or fewer would part the two films. The other 84 have a mean shift of −0.62 ± 0.10 V."}, "run_times": ["melt and quench of 2 cells with the learned potential PET-MAD, 64 runs (172 atoms): 2,128 to 6,033 s each on 4 vCPUs (AMD EPYC, Intel Xeon).", "r²SCAN relaxation, 127 runs (172 atoms): 105 to 955 s each on 16 vCPUs (AMD EPYC, Intel Xeon).", "HSE06 single point, 3 runs (172 atoms): 422 to 523 s each on 16 vCPUs (AMD EPYC, Intel Xeon)."]}